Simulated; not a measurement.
{"formula": "C7H8O2S2", "space_group": "P2_1/c", "property": "effective masses", "method": {"name": "r²SCAN+rVV10 without spin–orbit coupling or phonons, as the bare bands' conductivity masses, averaged over each edge's carriers at 300 K", "program": "The DFT code and BoltzTraP2 26.3.1", "known_error": "We have no test on crystals of molecules or on bands as narrow as its electrons', whose masses depend strongly on the functional, and whose real carriers often hop as small polarons."}, "notes": ["A carrier's mass is the harmonic mean over directions.", "The distance to the next band is the least at one k-point, among the states within 0.1 eV of the edge.", "Values are capped at 50 mₑ. A heavier mass is only rough, and the interpolation's noise can make it far too light.", "Coordinates of k are in the reciprocal axes of the conventional cell.", "The remaining notes are on the crystal's structure and ground state.", "In a crystal of molecules, the gap in r²SCAN+rVV10 was typically 35 to 45% narrower than by G₀W₀ in our tests."], "values": {"electron_mass_mₑ": 4.0, "electron_masses_by_direction_mₑ": {"along b": 1.7, "along a": 6.4, "normal to the ab plane": "over 50"}, "electron_density_of_states_mass_mₑ": 7.5, "effective_density_of_conduction_states_at_300_K_per_cm3": 5.1e+20, "conduction_bottom_at": "zone-boundary point k = (0, 0.5, 0)", "distance_to_the_next_conduction_band_eV": 0.0, "hole_mass_mₑ": 1.8, "hole_masses_by_direction_mₑ": {"along b": 1.3, "along a": 1.5, "normal to the ab plane": 4.2}, "hole_density_of_states_mass_mₑ": 1.8, "effective_density_of_valence_states_at_300_K_per_cm3": 6.3e+19, "valence_top_at": "Γ", "distance_to_the_next_valence_band_eV": 0.0}, "structure": {"cell": {"a": 6.675, "b": 10.599, "c": 10.913, "beta": 106.32}, "sites": [["C", "4e", 0.0227, 0.2106, 0.0528], ["C", "4e", 0.0652, 0.1769, 0.4892], ["C", "4e", 0.0529, 0.6248, 0.1194], ["C", "4e", 0.1214, 0.6194, 0.4872], ["C", "4e", 0.2397, 0.678, 0.725], ["C", "4e", 0.2504, 0.6794, 0.2022], ["C", "4e", 0.2744, 0.6037, 0.6145], ["H", "4e", 0.0044, 0.5354, 0.1504], ["H", "4e", 0.1249, 0.1997, 0.1492], ["H", "4e", 0.0854, 0.6564, 0.7357], ["H", "4e", 0.1285, 0.5451, 0.4201], ["H", "4e", 0.2046, 0.1261, 0.541], ["H", "4e", 0.3037, 0.5038, 0.6379], ["H", "4e", 0.2971, 0.6313, 0.2936], ["H", "4e", 0.3565, 0.6518, 0.8135], ["O", "4e", 0.3085, 0.1119, 0.7876], ["O", "4e", 0.4423, 0.1417, 0.0206], ["S", "4e", 0.4711, 0.1595, 0.8953], ["S", "4e", 0.4658, 0.647, 0.1295]], "relaxed_in": "r²SCAN+rVV10", "starting_structure": "a measured one from the Crystallography Open Database"}, "ground_state": {"method": "r²SCAN+rVV10", "program": "dft", "energy_above_hull_meV_per_atom": 240, "magnetic_order": "none"}, "notes_on_the_results": {"notes": ["Electrons, whose edge lies at the zone-boundary point k = (0, 0.5, 0): 1.68 mₑ along b, 6.42 along a and 170 normal to the ab plane, with a harmonic mean of 3.97. Their density-of-states mass, with all bands and valleys, is 7.46 mₑ. Two bands meet at the edge, to within 5 meV.", "The remaining notes are on the crystal's structure and ground state.", "Its volume ends 7% smaller than in the measured structure from which it began. The calculation leaves out thermal and zero-point expansion."]}, "run_times": {"this_property": ["r²SCAN+rVV10 single point with band energies, 7 runs (76 atoms, 16 k-points): from 10 s (bands at 1 k-point) to 1.7 min (bands at 259 k-points) on 16 vCPUs, summing to 6.0 min.", "BoltzTraP2, band interpolation and Boltzmann transport (76 atoms, 8 bands, 463 irreducible k-points): 10 s on 4 vCPUs (AMD EPYC).", "Together these used 97 vCPU-minutes."]}}